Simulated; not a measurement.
{"formula": "CaNiAs", "space_group": "P-6m2", "property": "surface energy and work function", "of": {"face": "(0 0 0 1)", "termination": "half a plane of Ca, with NiAs at 2.11 Å beneath it as cut"}, "method": {"name": "r²SCAN on a slab", "program": "dft", "known_error": "In our r²SCAN tests, work functions were 0.2 eV too low on average and up to 0.7 (37 faces of 16 crystals), and five elements' mean surface energies within 21% of measurement; compounds' are untested."}, "notes": ["The slab has no spin, so any moment that Ni would take up at the face is left out.", "The surface stress is rough: in our test on one face of a metal, it went from 0.8 to 1.9 N/m with the mesh and the thickness.", "The cut leaves half of one plane on each side, and a face that ends in a whole plane can have very different values.", "The cut breaks 21.9 Ca–As (3.12 Å) and 21.9 Ca–Ni (3.12 Å) bonds per nm², for the two new faces together.", "The slab is bare and stoichiometric. A learned potential (PET-OMat) chose its cut and starting positions, from which r²SCAN relaxed it. A reconstruction may have been missed, and no other thickness was tried."], "values": {"surface_energy_J_per_m2": 1.26, "work_function_eV": 1.66, "tensile_surface_stress_averaged_over_directions_N_per_m": -0.6, "outer_atoms_move_out_from_slab_middle_A": {"Ca": -0.42}}, "structure": {"cell": {"a": 3.98, "c": 4.223}, "sites": [["Ca", "1a", 0, 0, 0], ["Ni", "1d", "1/3", "2/3", 0.5], ["As", "1f", "2/3", "1/3", 0.5]], "relaxed_in": "r²SCAN", "starting_structure": "a calculated one from the Alexandria database", "slab": {"atoms": 24, "thickness_A": 16.9, "surface_cell": {"a": 3.98, "b": 6.89, "gamma": 90.0}}}, "ground_state": {"method": "r²SCAN", "program": "dft", "energy_above_hull_meV_per_atom": 0, "magnetic_order": "none"}, "notes_on_the_results": {"notes": ["Another cut of this face gives 1.37 J/m², as the mean of its two sides."]}, "run_times": {"this_property": ["The learned potential PET-OMat, first guess at the structure, which DFT may not use (3 atoms): 9 s on 4 vCPUs (AMD EPYC).", "The learned potential PET-OMat, screening and relaxations of candidate slabs, 3 runs (at most 112 atoms): from 21 s (1 face) to 98 s (12 faces) on 16 vCPUs, summing to 2.6 min.", "r²SCAN relaxation in a fixed cell, 4 runs (cell with vacuum, 4 steps): from 12 s (12 atoms, 100 k-points) to 84 s (30 atoms, 50 k-points) on 16 vCPUs, summing to 3.3 min.", "r²SCAN single point, 4 runs: from 20 s (6 atoms, 1,792 k-points) to 70 s (30 atoms, 98 k-points, cell with vacuum) on 16 vCPUs (AMD EPYC), summing to 3.2 min.", "r²SCAN single point, 4 runs: from 12 s (3 atoms, 3,136 k-points) to 1.8 min (3 atoms, 4,900 k-points) on 4 vCPUs (Intel Xeon), summing to 3.8 min.", "Together these used 2.7 vCPU-hours.", "These runs were for 4 cuts of its faces together."]}}